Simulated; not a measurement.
{"formula": "Al5C3N", "space_group": "P6_3mc", "property": "point defect", "of": {"defect": "N on Al's site", "site": ["Al", "2b", "1/3", "2/3", 0.8946]}, "method": {"name": "HSE06 supercell at one k-point, with the atoms held where r²SCAN left them after a search in PBEsol, and corrected for its size", "program": "VASP 6.6.1, with our DFT code for the band gap and the permittivities, and pydefect 0.10.1 for the correction", "known_error": "This sort of defect wasn't checked systematically, but donors' levels deeper than 0.1 eV were 0.3 eV from measured ones on average, and anion vacancies' 0.5 eV."}, "notes": ["Each charge's spin was chosen in PBEsol, at a k-point that splits degenerate levels, so a higher one may be the true one. Only the nearest neighbours are listed, so longer bonds may be left out.", "The remaining notes are on the crystal's structure and ground state.", "A real form can lie above another if it is made at high pressure or temperature. DFT can also misrank two forms, as r²SCAN puts rutile above anatase, and hcp Co above bcc.", "The gap in r²SCAN is typically 20 to 30% too narrow, by our tests."], "caution": "Some of these results are doubtful; see the notes after them.", "structure": {"cell": {"a": 3.289, "c": 21.682}, "sites": [["Al", "2a", 0, 0, 0], ["Al", "2a", 0, 0, 0.1883], ["Al", "2b", "1/3", "2/3", 0.0846], ["Al", "2b", "1/3", "2/3", 0.3028], ["Al", "2b", "1/3", "2/3", 0.8946], ["C", "2a", 0, 0, 0.0985], ["C", "2a", 0, 0, 0.3455], ["C", "2b", "1/3", "2/3", 0.9817], ["N", "2b", "1/3", "2/3", 0.218]], "relaxed_in": "r²SCAN", "starting_structure": "a measured one from the Crystallography Open Database"}, "values": {"host_band_gap_eV": 1.63, "stable_charges": [0, -1, -2], "further_charges_may_be_stable": true, "transition_levels": [{"charges": "0/-1", "above_valence_band_eV": 1.41, "below_conduction_band_eV": 0.22}, {"charges": "-1/-2", "above_valence_band_eV": 1.52, "below_conduction_band_eV": 0.1}]}, "ground_state": {"method": "r²SCAN", "program": "our DFT code", "energy_above_hull_meV_per_atom": 55, "magnetic_order": "none"}, "notes_on_the_results": {"notes": ["Charges from +2 to −2 were calculated, in a supercell of 126 atoms whose images lie 8.7 Å apart. There, at one mean-value k-point, away from Γ, VASP relaxed 20 defect structures with PBEsol, and then, with r²SCAN, the best at each charge that the defect held. A relaxation stops, often at its first step in the second functional, once it is predicted to gain under 4 meV more in the first or 8 meV in the second, and that gain is counted. One that runs out of steps may have up to 50 meV left. The size correction (after Kumagai and Oba) uses a static permittivity of 13.8 to 14.4 by axis. Of three sites it is on the one that is lowest at a charge of +2, by 0.28 and 2.78 eV in PBEsol. Its other charges were started only there, and on another site its levels may differ. Of the five sites that Al has, only three were calculated.", "VASP then ran HSE06 on three of the defect's structures and on the perfect cell, with the atoms held. Those are the states that were stable in r²SCAN or might become so, and the hybrid hasn't tested any other charge. The valence-band top is the perfect cell's highest level, moved by r²SCAN's step from its k-point to the true top, and the gap of 1.6 eV is HSE06's by our DFT code.", "As the Fermi level rises through the gap, the defect's charge seems to go from 0 to −1, then −2. (0/−1) lies 1.41 eV above the valence-band top and 0.22 eV below the conduction-band bottom. (−1/−2) lies 1.52 eV above the valence-band top and 0.10 eV below the conduction-band bottom. No positive state was found to be stable in the gap.", "Counting from the valence-band top, the study from r²SCAN's energies, in the same gap, has (0/−1) at 1.45 eV; (−1/−2) at 1.55 eV.", "At a charge of 0, it has 1 C at 1.20 Å, where Al had 4 C at 1.89 to 2.18 Å (of which 3 C are now 2.86 to 3.56 Å away), and lies 1.3 Å off the site. At a charge of −1, with one unpaired electron and 62% of the atoms' spin on one N, it has 1 C at 1.26 Å, where Al had 4 C at 1.89 to 2.18 Å (of which 3 C are now 2.78 to 3.34 Å away), and lies 1.1 Å off the site. At a charge of −2, with two unpaired electrons and 62% of the atoms' spin on one N, it has 1 C at 1.34 Å, where Al had 4 C at 1.89 to 2.18 Å (of which 3 C are now 2.71 to 3.33 Å away), and lies 1.1 Å off the site.", "At a charge of 0, HSE06 leaves a force of 1.7 eV/Å, net of any in the perfect cell, on an atom, so that state might gain up to some tenths of an eV by relaxing.", "That near the conduction-band bottom, and at so high a charge, (−1/−2) may not lie in the gap at all, given the error of the correction for the cell's size.", "The study in r²SCAN has this doubt. By a count of its electrons it could be a donor, but no run at a positive charge gave a state that is counted. r²SCAN's valence band lies above HSE06's, and may cover a donor level. So any level near that band may be wrong, and a positive charge may be stable.", "The study in r²SCAN has these doubts, which the hybrid hasn't tested. A separate search, for the crystal's doping limits, found this defect lower, with a formation energy at the valence-band top of 9.41 eV at a charge of −3 and 10.76 eV at −4, though perhaps on another site. So a stable charge or a level may be missing or wrong here.", "The charge −1 is stable by only 0.06 eV, which is within this method's error, so it may not be stable at all.", "The remaining notes are on the crystal's structure and ground state.", "Another structure of this formula, one from the Materials Project in space group P6_3/mmc, lies 9 meV per atom below the crystal."]}, "run_times": {"this_property": ["Our DFT code, r²SCAN single point (18 atoms, 98 k-points): 10 s on 4 vCPUs (AMD EPYC).", "Our DFT code, HSE06 single point (18 atoms, 128 k-points): 36 s on 16 vCPUs (AMD EPYC).", "Our DFT code, r²SCAN single point with band energies (18 atoms, 162 k-points, bands at 4 k-points): 32 s on 4 vCPUs (Intel Xeon).", "Our DFT code, r²SCAN DFPT Γ-point phonons, permittivity and Born charges with their ground state (18 atoms, 128 k-points, further k-points of its own for the field's response): 39 s on 16 vCPUs (AMD EPYC).", "pydefect, finite-size charge corrections, 19 runs: 2 to 5 s each on 4 vCPUs, summing to 57 s.", "Its runs, timed or not, include those on the perfect crystal, and the semilocal search for the defect's structures."]}}